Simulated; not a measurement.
{"formula": "Ba2Au4ZnGa3", "space_group": "P-4m2", "property": "Bader charges", "method": {"name": "r²SCAN, with Bader's analysis of the density", "program": "our DFT code", "known_error": "In our tests on over 100 crystals, our DFT code's and VASP's mean charges of an element differed by 0.01 e in the median, and by about 0.3 e at most, in perchlorates, where our DFT code's match a calculation with all the electrons."}, "notes": ["Sites are numbered by element in the order of the structure's list, and are given only where an element's atoms differ by 0.05 e or more.", "A Bader charge is not an oxidation state: in a salt it's usually smaller, and in an alloy it also counts how the atoms share the space.", "Our own script averages the atoms' charges, and gives any maximum of the density on a bond between two like atoms of a non-metal or metalloid to those atoms.", "Electrons between the atoms, as in an electride, count as an atom's unless the density has a maximum there.", "The values leave out spin–orbit coupling."], "structure": {"cell": {"a": 4.704, "c": 10.291}, "sites": [["Ba", "2g", 0, 0.5, 0.2521], ["Au", "1a", 0, 0, 0], ["Au", "1b", 0.5, 0.5, 0], ["Au", "2g", 0, 0.5, 0.622], ["Zn", "1c", 0.5, 0.5, 0.5], ["Ga", "1d", 0, 0, 0.5], ["Ga", "2g", 0, 0.5, 0.8804]], "relaxed_in": "r²SCAN", "starting_structure": "a calculated one from the Alexandria database"}, "values": {"mean_charges_e": {"Ba": 1.32, "Au": -0.98, "Zn": 0.3, "Ga": 0.33}, "charges_of_unlike_sites_e": {"Au1": -0.84, "Au2": -0.85, "Au3": -1.12, "Ga1": 0.26, "Ga2": 0.36}, "mean_basin_volumes_Å3": {"Ba": 25.5, "Au": 27.1, "Zn": 16.2, "Ga": 17.3}}, "ground_state": {"method": "r²SCAN", "program": "our DFT code", "energy_above_hull_meV_per_atom": 10, "magnetic_order": "none"}, "run_times": {"this_property": ["Our DFT code, r²SCAN single point with Bader charges (10 atoms, 384 k-points): 42 s on 4 vCPUs (AMD EPYC)."]}}